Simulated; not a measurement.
{"formula": "NiSi3P2", "space_group": "P1", "property": "optical response and colour of a metal", "method": {"name": "r²SCAN", "program": "dft", "known_error": "In our tests on 21 metals, its reflectance near 633 nm missed the measured one by 4 percentage points in the median, but by 19 to 28 in copper, TiN and AuAl₂, and in an earlier test by 38 in VN."}, "notes": ["The spectrum is that of independent particles, without local fields or spin–orbit coupling. The free electrons' damping isn't calculated, but taken as 0.1 eV. The transitions between bands are smeared by 0.1 eV, and their lifetimes, which would smooth peaks and dips, are left out.", "A reflectance is a flat surface's at normal incidence, and the colour is that of its mirror reflection in daylight. They and ε are means over polarisations. The film is free-standing and has that mean ε, and the sunlight is AM1.5G. The sphere is far smaller than the wavelength, and a value for a range is a mean over photon energy."], "structure": {"cell": {"a": 4.709, "b": 5.372, "c": 7.864, "alpha": 92.11, "beta": 92.93, "gamma": 108.51}, "sites": [["Ni", "1a", 0, 0, 0], ["Ni", "1a", 0.1491, 0.2833, 0.4415], ["Si", "1a", 0.1958, 0.7326, 0.8462], ["Si", "1a", 0.3063, 0.0297, 0.2472], ["Si", "1a", 0.4903, 0.2982, 0.669], ["Si", "1a", 0.7238, 0.6192, 0.1101], ["Si", "1a", 0.8249, 0.2358, 0.1997], ["Si", "1a", 0.8297, 0.8963, 0.5126], ["P", "1a", 0.3292, 0.3876, 0.9261], ["P", "1a", 0.4324, 0.6653, 0.3302], ["P", "1a", 0.6549, 0.9761, 0.7687], ["P", "1a", 0.9509, 0.5442, 0.5979]], "relaxed_in": "r²SCAN", "starting_structure": "a calculated one from the Alexandria database"}, "values": {"unscreened_plasma_energy_of_free_electrons_eV": null, "polarisation_of_plasmon_and_onset": "none, as they are those of the mean ε", "lowest_plasmon_eV": null, "interband_onset_eV": 0.79, "reflectance_percent": {"450 nm": 49, "550 nm": 48, "633 nm": 47, "650 nm": 47}, "permittivity_at_633_nm": {"ε1": 22, "ε2": 15}, "interband_ε2": {"0.5 eV": 0.19, "0.75 eV": 0.66, "1 eV": 6.3, "1.25 eV": 11, "1.5 eV": 13, "2 eV": 15, "3 eV": 22, "5 eV": 16}, "colour_CIELAB": {"L*": 75, "a*": 0, "b*": -1, "C*": 1}, "sunlight_absorbed_by_an_opaque_piece_percent": 53, "daylight_through_a_10_nm_film_percent": 21, "width_of_hyperbolic_range_eV": 0.0, "absorption_of_a_small_sphere_in_water_um2_per_um3": {"400 to 700 nm": 6.5, "700 to 1350 nm": 1.8}, "mean_interband_ε2_from_800_to_2500_nm": 6.4}, "ground_state": {"method": "r²SCAN", "program": "dft", "energy_above_hull_meV_per_atom": 53, "magnetic_order": "none"}, "notes_on_the_results": {"notes": ["In this method it is a semimetal, whose few free carriers depend on how the Fermi level is smeared. Their plasma energy comes out about 0.9 eV (1.0 at 38° from b, 0.9 at 41° from c and 0.6 at 52° from b), which is too rough to count as a value, and the plasmon gets none either.", "Up to 8 eV, the mean ε₂ of the transitions between bands has a local peak of 22 at 3.0 eV. It first reaches 1 at 0.79 eV.", "At 633 nm, depending on the polarisation, the reflectance runs from 46 to 50%, a contrast of 4 points.", "The absorption of a small sphere of it in water has no strong, clear peak between 0.5 and 5 eV, but rises to 33 μm² per μm³ by 5 eV. The sphere's plasmon needs ε₁ near −3.5 and a small ε₂.", "From 4.16 eV to 4.52 eV, ε₁ is negative for one polarisation and positive for another. But to count as hyperbolic it has to be larger in size than ε₂ in both, and no such range is 0.05 eV wide. Within that stretch it comes nearest at 4.37 eV, where ε is −1.4 + 20i at 51° from b and 1.2 + 18i at 20° from c."]}, "run_times": {"this_property": ["r²SCAN single point with independent-particle optics (12 atoms, 336 k-points, 67 empty bands): 13 min on 16 vCPUs (AMD EPYC)."]}}